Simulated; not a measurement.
{"formula": "NbBe2", "space_group": "Fd-3m", "property": "optical response and colour of a metal", "method": {"name": "r²SCAN", "program": "dft", "known_error": "In our tests on 21 metals, its reflectance near 633 nm missed the measured one by 4 percentage points in the median, but by 19 to 28 in copper, TiN and AuAl₂, and in an earlier test by 38 in VN."}, "notes": ["The spectrum is that of independent particles, without local fields or spin–orbit coupling. The free electrons' damping isn't calculated, but taken as 0.1 eV. The transitions between bands are smeared by 0.1 eV, and their lifetimes, which would smooth peaks and dips, are left out.", "A reflectance is a flat surface's at normal incidence, and the colour is that of its mirror reflection in daylight. They and ε are means over polarisations. The film is free-standing and has that mean ε, and the sunlight is AM1.5G. The sphere is far smaller than the wavelength, and a value for a range is a mean over photon energy. The dip is the lowest clear local minimum from 390 to 750 nm, and its place is only rough.", "The lowest plasmon is taken as the first energy at which ε₁ rises through zero with an ε₂ under 2, or under 5 if that zero is sharp. The strongest peak of energy loss can lie far higher. Over 8 eV ε₁ often grazes zero, so the plasmon can be many eV wide, and another zero could have counted. Its energy hasn't been tested against measurement."], "values": {"unscreened_plasma_energy_of_free_electrons_eV": 2.96, "lowest_plasmon_eV": 18.81, "interband_onset_eV": null, "reflectance_percent": {"450 nm": 58, "550 nm": 52, "633 nm": 53, "650 nm": 55}, "permittivity_at_633_nm": {"ε1": -1.8, "ε2": 16}, "dip_in_reflectance": {"wavelength_nm": 600, "reflectance_percent": 50}, "interband_ε2": {"0.5 eV": 90, "0.75 eV": 76, "1 eV": 90, "1.25 eV": 32, "1.5 eV": 31, "2 eV": 16, "3 eV": 16, "5 eV": 8.7}, "plasmonic_quality_−ε1/ε2_at_633_nm": 0.11, "colour_CIELAB": {"L*": 78, "a*": 0, "b*": -5, "C*": 5}, "sunlight_absorbed_by_an_opaque_piece_percent": 36, "daylight_through_a_10_nm_film_percent": 23, "absorption_of_a_small_sphere_in_water_um2_per_um3": {"400 to 700 nm": 14, "700 to 1350 nm": 3.9}, "mean_interband_ε2_from_800_to_2500_nm": 62}, "structure": {"origin_choice": 2, "cell": {"a": 6.531}, "sites": [["Nb", "8a", 0.125, 0.125, 0.125], ["Be", "16d", 0.5, 0.5, 0.5]], "relaxed_in": "r²SCAN", "starting_structure": "a calculated one from the Materials Project"}, "ground_state": {"method": "r²SCAN", "program": "dft", "energy_above_hull_meV_per_atom": 20, "magnetic_order": "none"}, "notes_on_the_results": {"notes": ["The mean ε₁ first rises through zero at 0.28 eV, but with an ε₂ of 174 that is too damped to count as a plasmon. The lowest zero that is sharp, or has little loss, is the plasmon at 18.81 eV.", "Up to 8 eV, the mean ε₂ of the transitions between bands has local peaks of 95 at 0.9 eV and 23 at 2.5 eV. It is already over 1 at 0.3 eV, the lowest energy that is looked at, so no onset is given. A clear window, in which it stays under 1 just above the plasmon, is looked for only where the plasmon lies under 5 eV.", "The absorption of a small sphere of it in water has no strong, clear peak between 0.5 and 5 eV, but rises to 59 μm² per μm³ by 5 eV. The sphere's plasmon needs ε₁ near −3.5 and a small ε₂."]}, "run_times": {"this_property": ["r²SCAN single point with independent-particle optics (6 atoms, 1,024 k-points, 34 empty bands): 41 s on 4 vCPUs (AMD EPYC)."]}}